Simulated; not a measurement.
{"formula": "TiRhZn2", "space_group": "F-43m", "property": "optical response and colour of a metal", "method": {"name": "r²SCAN", "program": "dft", "known_error": "In our tests on 21 metals, its reflectance near 633 nm missed the measured one by 4 percentage points in the median, but by 19 to 28 in copper, TiN and AuAl₂, and in an earlier test by 38 in VN."}, "notes": ["The spectrum is that of independent particles, without local fields or spin–orbit coupling. The free electrons' damping isn't calculated, but taken as 0.1 eV. The transitions between bands are smeared by 0.1 eV, and their lifetimes, which would smooth peaks and dips, are left out.", "A reflectance is a flat surface's at normal incidence, and the colour is that of its mirror reflection in daylight. They and ε are means over polarisations. The film is free-standing and has that mean ε, and the sunlight is AM1.5G. The sphere is far smaller than the wavelength, and a value for a range is a mean over photon energy. The dip is the lowest clear local minimum from 390 to 750 nm, and its place is only rough.", "The lowest plasmon is taken as the first energy at which ε₁ rises through zero with an ε₂ under 2, or under 5 if that zero is sharp. The strongest peak of energy loss can lie far higher. Over 8 eV ε₁ often grazes zero, so the plasmon can be many eV wide, and another zero could have counted. Its energy hasn't been tested against measurement."], "structure": {"cell": {"a": 6.095}, "sites": [["Ti", "4a", 0, 0, 0], ["Rh", "4c", 0.25, 0.25, 0.25], ["Zn", "4b", 0.5, 0.5, 0.5], ["Zn", "4d", 0.75, 0.75, 0.75]], "relaxed_in": "r²SCAN", "starting_structure": "a calculated one from the Open Quantum Materials Database"}, "values": {"unscreened_plasma_energy_of_free_electrons_eV": 4.1, "lowest_plasmon_eV": 14.31, "interband_onset_eV": null, "reflectance_percent": {"450 nm": 57, "550 nm": 50, "633 nm": 58, "650 nm": 58}, "permittivity_at_633_nm": {"ε1": 0.62, "ε2": 27}, "dip_in_reflectance": {"wavelength_nm": 400, "reflectance_percent": 40}, "interband_ε2": {"0.5 eV": 16, "0.75 eV": 3.6, "1 eV": 16, "1.25 eV": 34, "1.5 eV": 28, "2 eV": 25, "3 eV": 11, "5 eV": 8.3}, "colour_CIELAB": {"L*": 78, "a*": 2, "b*": -3, "C*": 3}, "sunlight_absorbed_by_an_opaque_piece_percent": 45, "daylight_through_a_10_nm_film_percent": 19, "absorption_of_a_small_sphere_in_water_um2_per_um3": {"400 to 700 nm": 13, "700 to 1350 nm": 3.4}, "mean_interband_ε2_from_800_to_2500_nm": 18}, "ground_state": {"method": "r²SCAN", "program": "dft", "energy_above_hull_meV_per_atom": 94, "magnetic_order": "none"}, "notes_on_the_results": {"notes": ["The mean ε₁ first rises through zero at 0.77 eV, but with an ε₂ of 7.2 that is too damped to count as a plasmon. The lowest zero that is sharp, or has little loss, is the plasmon at 14.31 eV.", "Up to 8 eV, the mean ε₂ of the transitions between bands has local peaks of 35 at 1.3 eV, 29 at 2.4 eV, 22 at 3.6 eV and 7.2 at 7.7 eV. It is already over 1 at 0.3 eV, the lowest energy that is looked at, so no onset is given. A clear window, in which it stays under 1 just above the plasmon, is looked for only where the plasmon lies under 5 eV.", "Between 0.5 and 5 eV, a small sphere of it in water absorbs with its most prominent peak at 2.92 eV, where its cross-section for each volume is 26 μm² per μm³ and ε is −1.1 + 12i. By 5 eV that cross-section has risen further, to 64. The sphere's plasmon needs ε₁ near −3.5 and a small ε₂."]}, "run_times": {"this_property": ["r²SCAN single point with independent-particle optics (4 atoms, 1,024 k-points, 56 bands, k·p interpolation between the k-points): 57 s on 4 vCPUs (Intel Xeon)."]}}